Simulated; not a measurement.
{"formula": "P2TeS8", "space_group": "C2/m", "property": "electronic permittivity and Born charges", "method": {"name": "HSE06 perturbation theory, with the ions held, on the structure from r²SCAN+rVV10", "program": "dft", "known_error": "In our tests of HSE06 on 19 crystals without moments, the electronic permittivity was typically 2% from the measured one, and at worst 35% too low."}, "notes": ["The indices and the reflectance, at normal incidence, hold well below the gap and above the vibrations, and the polarisability is by Clausius and Mossotti's relation. A single permittivity is a mean over directions, and the single index and the reflectance follow from the mean electronic permittivity. The principal indices are listed lowest first, and the birefringence is their spread.", "Tensors have x along a and y in the plane of a and b, and a Born tensor is that of the atom at its site's listed position, with a row for each direction of the field. An element's sites are numbered in the structure's order.", "The values leave out spin–orbit coupling.", "The remaining notes are on the crystal's structure and ground state.", "Without spin–orbit coupling, a narrow gap in r²SCAN+rVV10 of a compound of Sb, Te, Hg or Tl can be too wide as well as too narrow."], "caution": "Some of these results are doubtful; see the notes after them.", "values": {"electronic_permittivity": 7.04, "refractive_index": 2.65, "principal_refractive_indices": [1.884, 2.663, 3.237], "birefringence": 1.353, "reflectance_below_the_gap": 0.205, "electronic_polarisability_Å3_per_formula_unit": 46.2, "electronic_permittivity_tensor": [[7.46, 0, 1.05], [0, 3.55, 0], [1.05, 0, 10.1]], "born_charges_e": [{"site": "P", "mean": 3.45, "tensor": [[4.24, 0, -0.2], [0, 0.84, 0], [-2.08, 0, 5.26]]}, {"site": "Te", "mean": 6.09, "tensor": [[6.99, 0, -1.09], [0, 2.09, 0], [1.05, 0, 9.19]]}, {"site": "S1", "mean": -2.8, "tensor": [[-1.24, 0, -1.5], [0, -0.28, 0], [-0.54, 0, -6.88]]}, {"site": "S2", "mean": -0.75, "tensor": [[-1.69, 0, -0.39], [0, -0.16, 0], [-0.42, 0, -0.4]]}, {"site": "S3", "mean": -1.47, "tensor": [[-2.4, -0.11, 1.32], [-0.29, -0.72, 0.2], [1.25, 0.13, -1.29]]}]}, "structure": {"cell": {"a": 9.476, "b": 10.61, "c": 6.065, "beta": 108.35}, "sites": [["P", "4i", 0.2344, 0, 0.6961], ["Te", "2a", 0, 0, 0], ["S", "4i", 0.2465, 0, 0.3669], ["S", "4i", 0.4704, 0, 0.8163], ["S", "8j", 0.1445, 0.1547, 0.7939]], "relaxed_in": "r²SCAN+rVV10", "starting_structure": "a calculated one from the Alexandria database"}, "ground_state": {"method": "r²SCAN+rVV10", "program": "dft", "energy_above_hull_meV_per_atom": 87, "magnetic_order": "none"}, "notes_on_the_results": {"notes": ["Light that passes straight through the layers has indices of 2.663 and 3.237, which differ by 0.574.", "Where the gap without exact exchange is narrow or closed, as it is here, HSE06's electronic permittivity can be far off.", "The structure's stability wasn't tested in HSE06. In r²SCAN+rVV10 a vibration at Γ is imaginary, at 50i cm⁻¹."]}, "run_times": {"this_property": ["HSE06 single point (11 atoms, 24 k-points): 12 s on 16 vCPUs (Intel Xeon).", "HSE06 DFPT permittivity and Born charges with their ground state (11 atoms, 24 k-points, 480-point non-uniform k-mesh for the field's response in a reduced basis, 2×2×2 k-mesh for the exact exchange in that response): 27 min on 32 vCPUs (Intel Xeon).", "Together these used 14 vCPU-hours."]}}